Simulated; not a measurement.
{"formula": "SrIrP", "space_group": "P2_13", "property": "electric field gradients and quadrupole couplings", "method": {"name": "r²SCAN", "program": "dft", "known_error": "These runs use's own PAW data, which differ from the ground state's."}, "notes": ["The gradients are for atoms at rest. Vzz is the tensor's principal value of largest size. A coupling is the size of eQVzz/h, for the isotope's tabulated quadrupole moment Q (Stone, IAEA, INDC(NDS)-0833, 2021).", "Spin–orbit coupling is left out, which can move the gradients at and beside Ir. In our tests it moved some heavy elements' by next to nothing, and Bi's in Bi₂Se₃ by over half."], "caution": "Some of these results are doubtful; see the notes after them.", "values": {"sites": {"Sr": {"Vzz_1e21_V_per_m2": -2.14, "asymmetry": 0.0, "isotope": "87Sr", "quadrupole_coupling_size_MHz": 15.8, "highest_NQR_line_MHz": 2.63}, "Ir": {"Vzz_1e21_V_per_m2": 32.1, "asymmetry": 0.0, "Vzz_axis": "along ⟨111⟩", "isotope": "191Ir", "quadrupole_coupling_size_MHz": 634, "highest_NQR_line_MHz": 317}, "P": {"Vzz_1e21_V_per_m2": 2.64, "asymmetry": 0.0}}}, "structure": {"cell": {"a": 6.342}, "sites": [["Sr", "4a", 0.1214, 0.1214, 0.1214], ["Ir", "4a", 0.4082, 0.4082, 0.4082], ["P", "4a", 0.8401, 0.8401, 0.8401]], "relaxed_in": "r²SCAN", "starting_structure": "a calculated one from the Materials Project"}, "ground_state": {"method": "r²SCAN", "program": "dft", "energy_above_hull_meV_per_atom": 0, "magnetic_order": "none"}, "notes_on_the_results": {"notes": ["Among the atoms of Ir, Vzz lies along 4 different directions.", "By Löwdin's projections in the DFT code, Ir's d orbitals hold 8.17 electrons, and dxy + dx²−y² − (dxz + dyz)/2 − dz² is −0.41, with z along the axis of Vzz. These counts move charge from anions to cations, so they compare only between sites with like neighbours, and to about 0.03 electron. A positive imbalance makes Vzz more positive, but uneven p orbitals, which aren't counted, often outweigh it.", "The gradient at Ir is less sure than the known error says.", "At Sr and P, a coarser mesh of k-points may change the gradient by up to a quarter, or by 0.04 × 10²¹ V/m² where it is small."]}, "run_times": {"this_property": ["r²SCAN single point with electric field gradients (12 atoms, 686 k-points): 62 s on 4 vCPUs (Intel Xeon).", "r²SCAN single point with electric field gradients on a coarser k-mesh as a check (12 atoms, 432 k-points): 28 s on 4 vCPUs (Intel Xeon).", "r²SCAN single point (12 atoms, 432 k-points): 18 s on 4 vCPUs (AMD EPYC).", "Together these used 7.2 vCPU-minutes."]}}